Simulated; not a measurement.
{"formula": "YHfCu2Sn2", "space_group": "P-3m1", "property": "optical response and colour of a metal", "method": {"name": "r²SCAN", "program": "dft", "known_error": "In our tests on 21 metals, its reflectance near 633 nm missed the measured one by 4 percentage points in the median, but by 19 to 28 in copper, TiN and AuAl₂, and in an earlier test by 38 in VN."}, "notes": ["The spectrum is that of independent particles, without local fields or spin–orbit coupling. The free electrons' damping isn't calculated, but taken as 0.1 eV. The transitions between bands are smeared by 0.1 eV, and their lifetimes, which would smooth peaks and dips, are left out.", "A reflectance is a flat surface's at normal incidence, and the colour is that of its mirror reflection in daylight. They and ε are means over polarisations. The film is free-standing and has that mean ε, and the sunlight is AM1.5G. The sphere is far smaller than the wavelength, and a value for a range is a mean over photon energy. The dip is the lowest clear local minimum from 390 to 750 nm, and its place is only rough.", "r²SCAN puts the filled d bands of Cu too high, so any transitions from them begin too low, in a true metal by some tenths of an eV.", "The lowest plasmon is taken as the first energy at which ε₁ rises through zero with an ε₂ under 2, or under 5 if that zero is sharp. The strongest peak of energy loss can lie far higher. Over 8 eV ε₁ often grazes zero, so the plasmon can be many eV wide, and another zero could have counted. Its energy hasn't been tested against measurement."], "caution": "The crystal's structure or ground state is in some doubt; see the notes after the results.", "structure": {"cell": {"a": 4.436, "c": 7.096}, "sites": [["Y", "1a", 0, 0, 0], ["Hf", "1b", 0, 0, 0.5], ["Cu", "2d", "1/3", "2/3", 0.3351], ["Sn", "2d", "1/3", "2/3", 0.7432]], "relaxed_in": "r²SCAN", "starting_structure": "a calculated one from the Open Quantum Materials Database"}, "values": {"unscreened_plasma_energy_of_free_electrons_eV": 3.5, "least_unscreened_plasma_energy_over_polarisations_eV": 1.98, "polarisation_of_plasmon_and_onset": "across c", "lowest_plasmon_eV": 13.86, "interband_onset_eV": null, "reflectance_percent": {"450 nm": 41, "550 nm": 45, "633 nm": 50, "650 nm": 50}, "permittivity_at_633_nm": {"ε1": 3.5, "ε2": 19}, "dip_in_reflectance": {"wavelength_nm": 420, "reflectance_percent": 40}, "interband_ε2": {"0.5 eV": 28, "0.75 eV": 31, "1 eV": 26, "1.25 eV": 18, "1.5 eV": 15, "2 eV": 18, "3 eV": 13, "5 eV": 11}, "colour_CIELAB": {"L*": 73, "a*": 4, "b*": 5, "C*": 6}, "sunlight_absorbed_by_an_opaque_piece_percent": 51, "daylight_through_a_10_nm_film_percent": 31, "width_of_hyperbolic_range_eV": 0.18, "absorption_of_a_small_sphere_in_water_um2_per_um3": {"400 to 700 nm": 14, "700 to 1350 nm": 6.2}, "mean_interband_ε2_from_800_to_2500_nm": 24}, "ground_state": {"method": "r²SCAN", "program": "dft", "energy_above_hull_meV_per_atom": 5, "magnetic_order": "none"}, "notes_on_the_results": {"notes": ["The free electrons' plasma energy is 3.50 eV (4.0 across c and 2.0 along c). The plasmon is given for light polarised across c, where the crystal conducts best. That polarisation's ε₁ first rises through zero at 0.89 eV, but with an ε₂ of 26 that is too damped to count as a plasmon. The lowest zero that is sharp, or has little loss, is the plasmon at 13.86 eV.", "Up to 8 eV, the mean ε₂ of the transitions between bands has local peaks of 34 at 0.6 eV, 20 at 1.8 eV and 16 at 3.6 eV. For light polarised across c, the ε₂ of the transitions between bands is already over 1 at 0.3 eV, the lowest energy that is looked at, so no onset is given. A clear window, in which it stays under 1 just above the plasmon, is looked for only where the plasmon lies under 5 eV.", "At 633 nm, by axis, ε is 5.6 + 18i across c and −0.81 + 21i along c. Depending on the polarisation, it reflects 47% across c and 55% along c, a contrast of 8 points.", "Between 0.5 and 5 eV, a small sphere of it in water absorbs with its most prominent peak at 1.32 eV, where its cross-section for each volume is 8.1 μm² per μm³ and ε is 2.1 + 12i for the polarisation that absorbs most. By 5 eV that cross-section has risen further, to 48. The sphere's plasmon needs ε₁ near −3.5 and a small ε₂.", "From 0.3 eV, the lowest energy that is looked at, to 0.48 eV the crystal is hyperbolic: ε₁ is negative for one polarisation and positive for another, and in both larger in size than ε₂. The loss matters least at 0.36 eV, where ε is −84 + 39i across c and 53 + 26i along c. Its upper end is set by the positive ε₁, and just beyond it ε is 58 + 62i along c.", "The remaining notes are on the crystal's structure and ground state.", "The crystal's relaxation moved far from the starting structure.", "The crystal's relaxation began in space group P3m1 with 6 atoms in the primitive cell, and ended within 0.03 Å of the higher symmetry of space group P-3m1."]}, "run_times": {"this_property": ["r²SCAN single point with independent-particle optics (6 atoms, 600 k-points, 98 bands, k·p interpolation between the k-points): 62 s on 4 vCPUs (AMD EPYC)."]}}